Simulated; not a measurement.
{"formula": "Te", "space_group": "P3_121", "property": "relaxed structure and ground state", "method": {"name": "SCAN", "program": "VASP 6.6.1", "in_general": "The crystal is relaxed with density functional theory in VASP, a plane-wave PAW code, using SCAN, a meta-GGA functional, with spin. DFT starts from a learned potential's guess (PET-MAD or PET-OMat) where that lies near the starting structure, and from the starting structure too where the guess goes far. A few collinear magnetic orders are tried wherever a moment survives, and the relaxation keeps the starting symmetry unless such an order lowers it. All this is at 0 K, for perfectly ordered crystals, without zero-point energy, spin–orbit coupling, a Hubbard U or long-range dispersion forces. VASP gives the energies, forces and stresses, and our own optimiser moves the atoms and the cell, with the stress corrected for the finite cutoff.", "caveats": ["Spin–orbit coupling, which is left out, may narrow or close this gap. In our tests on 257 tellurides, pooled over methods from PBE and r²SCAN to hybrids and G₀W₀, it took 0.2 eV off the gap in the median, and up to 0.6."]}, "structure": {"cell": {"a": 4.434, "c": 5.932}, "sites": [["Te", "3a", 0.2722, 0, "1/3"]], "relaxed_in": "SCAN", "starting_structure": "a measured one from the Crystallography Open Database", "before_relaxation": {"space_group": "P3_121", "cell": {"a": 4.457, "c": 5.929}, "sites": [["Te", "3a", 0.2633, 0, "1/3"]]}}, "values": {"volume_Å3_per_atom": 33.66, "density_g_per_cm3": 6.29, "formation_energy_eV_per_atom": 0.0, "band_gap_eV": 0.16, "least_direct_gap_eV": 0.18, "magnetic_order": "none"}, "measured": ["Measured at an unlisted temperature: a = 4.457 Å and c = 5.929 Å (Cherin and Unger, Acta Crystallographica 23, 670, 1967; COD 2310839). The relaxed volume is 1.0% smaller. In the measured cell, the relaxed fractional coordinates put every atom within 0.04 Å of its measured place."], "notes_on_the_results": {"notes": ["Relaxed Te: space group P3_121, 3 atoms in the primitive cell, 33.66 Å³ per atom, 6.29 g/cm³", "Neighbours: Te has 6 Te (2 at 2.88 and 4 at 3.45 Å, the nearest two 102° apart).", "The strongest bonds, judged by their lengths, form chains, and the shortest contact between those is Te–Te at 3.45 Å.", "Formation energy: 0.000 eV per atom, from trigonal Te (space group P3_121).", "Magnetism: no moments survive from a start with parallel spins.", "Band gap (SCAN): 0.16 eV, indirect, from a point near k = (0.33, 0.33, 0.47) to H. At their nearest, the two edges' k-points lie 0.03 Å⁻¹ apart. The least direct gap is 0.18 eV, at a point near k = (0.33, 0.33, 0.49). Spin–orbit coupling, which is left out, may narrow or close this gap. In our tests on 257 tellurides, pooled over methods from PBE and r²SCAN to hybrids and G₀W₀, it took 0.2 eV off the gap in the median, and up to 0.6. Here k is in the reciprocal axes of the conventional cell."]}, "run_times": {"this_calculation": ["VASP, SCAN single point (3 atoms, 48 k-points, spin-polarised, light settings): 20 s on 4 vCPUs (Intel Xeon).", "The learned potential PET-OMat, finite-difference Hessian to precondition DFT's relaxation, 3 runs (3 atoms): 8 to 14 s each on 4 vCPUs (AMD EPYC), summing to 30 s.", "VASP, SCAN relaxation, 3 runs (3 atoms): from 64 s (48 k-points, 4 steps) to 91 s (240 k-points, 5 steps) on 4 vCPUs (Intel Xeon), summing to 3.6 min.", "VASP, SCAN single point with band energies (3 atoms, 240 k-points, bands at 159 k-points): 2.1 min on 4 vCPUs (Intel Xeon).", "Together these used 26 vCPU-minutes."]}}